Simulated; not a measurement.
{"formula": "GdCu2Zn3", "space_group": "P6/mmm", "property": "plasma frequency and Fermi velocity", "method": {"name": "r²SCAN", "program": "The DFT code and BoltzTraP2 26.3.1", "known_error": "In our tests on 28 metals, its plasma frequencies missed the measured ones by 13% in the median and were mostly too high, most of all in the magnets Fe and FeSn, at 1.7 and 2.6 times the measured."}, "notes": ["BoltzTraP2 interpolated the bands from 1260 irreducible k-points. The sums over the Fermi surface are at 300 K, without spin–orbit coupling, averaged over magnetic domains. The plasma frequency is Drude's, unscreened. All electrons are taken to have one mean free path λ, which isn't calculated. Correlations that make electrons heavier are left out.", "These are the figures of the magnetic order that is given, and can change much with that order.", "The remaining notes are on the crystal's structure and ground state.", "r²SCAN can choose the wrong magnetic order in a metal."], "caution": "The crystal's structure or ground state is in some doubt; see the notes after the results.", "structure": {"cell": {"a": 5.141, "c": 4.146}, "sites": [["Gd", "1a", 0, 0, 0], ["Cu", "2c", "1/3", "2/3", 0], ["Zn", "3g", 0.5, 0, 0.5]], "relaxed_in": "r²SCAN", "starting_structure": "a calculated one from the Open Quantum Materials Database"}, "values": {"plasma_frequency_eV": 5.17, "rms_fermi_velocity_1e5_m_per_s": 6.01, "resistivity_times_mean_free_path_1e-16_ohm_m2": 12.0, "lowest_plasma_frequency_eV": 4.78, "highest_plasma_frequency_eV": 5.86, "resistivity_times_mean_free_path_along_best_axis_1e-16_ohm_m2": 9.67, "resistivity_times_mean_free_path_along_worst_axis_1e-16_ohm_m2": 13.6}, "ground_state": {"method": "r²SCAN", "program": "dft", "energy_above_hull_meV_per_atom": 0, "magnetic_order": "antiferromagnetic"}, "notes_on_the_results": {"notes": ["The plasma frequency is 4.78 eV in the ab plane and 5.86 along c, with a root mean square of 5.17. On their own k-mesh, these sums have 0.45 states per eV and atom at the Fermi level.", "The resistivity times λ is 13.6 × 10⁻¹⁶ Ω m² in the ab plane and 9.67 along c, with a harmonic mean of 12.0.", "The remaining notes are on the crystal's structure and ground state.", "A non-collinear magnetic order, of which none was calculated, is likely to be lower."]}, "run_times": {"this_property": ["r²SCAN single point with band energies, 9 runs (12 atoms, 600 k-points, spin-polarised): from 27 s (bands at 195 k-points) to 79 s (bands at 320 k-points) on 16 vCPUs, summing to 7.9 min.", "BoltzTraP2, band interpolation and Boltzmann transport, 4 runs (12 atoms, 16 bands): from 12 s (476 irreducible k-points) to 23 s (1,260 irreducible k-points) on 4 vCPUs (Intel Xeon), summing to 65 s.", "Together these used 2.2 vCPU-hours."]}}